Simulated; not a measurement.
{"formula": "MgZnCoF6", "space_group": "P-31c", "property": "Bader charges", "method": {"name": "r²SCAN+U (U = 2.3 eV on Co), with Bader's analysis of the density", "program": "our DFT code", "known_error": "In our tests on over 100 crystals, our DFT code's and VASP's mean charges of an element differed by 0.01 e in the median, and by about 0.3 e at most, in perchlorates, where our DFT code's match a calculation with all the electrons."}, "notes": ["A Bader charge is not an oxidation state: in a salt it's usually smaller, and in an alloy it also counts how the atoms share the space.", "Our own script averages the atoms' charges, and gives any maximum of the density on a bond between two like atoms of a non-metal or metalloid to those atoms.", "The remaining notes are on the crystal's structure and ground state.", "In our tests on five chlorides and bromides, the gap in r²SCAN with a U was up to 1.5 eV too narrow. We have tested no fluoride, whose gap may be several eV too narrow.", "r²SCAN+U can choose the wrong magnetic order, or give one to a crystal that really has none."], "caution": "The crystal's structure or ground state is in some doubt; see the notes after the results.", "structure": {"cell": {"a": 5.124, "c": 8.819}, "sites": [["Mg", "2b", 0, 0, 0], ["Zn", "2c", "1/3", "2/3", 0.25], ["Co", "2d", "2/3", "1/3", 0.25], ["F", "12i", -0.0023, 0.3256, 0.6274]], "relaxed_in": "r²SCAN+U (U = 2.3 eV on Co)", "starting_structure": "a calculated one from the Alexandria database"}, "values": {"mean_charges_e": {"Mg": 1.81, "Zn": 1.52, "Co": 1.54, "F": -0.81}, "mean_basin_volumes_Å3": {"Mg": 4.6, "Zn": 8.4, "Co": 9.0, "F": 13.0}}, "ground_state": {"method": "r²SCAN+U", "program": "our DFT code", "energy_above_hull_meV_per_atom": 34, "magnetic_order": "ferromagnetic", "kind_of_order_is_decided_in_this_method": false}, "notes_on_the_results": {"notes": ["The remaining notes are on the crystal's structure and ground state.", "The magnetic order is undecided, since the lowest states are too close to rank with confidence."]}, "run_times": {"this_property": ["Our DFT code, r²SCAN+U single point with Bader charges (18 atoms, 320 k-points, spin-polarised): 20 s on 16 vCPUs (AMD EPYC)."]}}